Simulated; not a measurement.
{"formula": "BaFeAl4", "space_group": "Pmma", "property": "orbital make-up of the electronic states", "method": {"name": "r²SCAN, with Löwdin's projections of the states", "program": "our DFT code", "known_error": "In our tests on 61 crystals, our DFT code and VASP agreed within 0.05 eV on a centre and 1 point on a share nine times in ten, but another choice of orbitals often changes a share by 10 to 60% of itself, and typically moves a centre by 0.1 eV, or by 0.3 for an early metal's d and 0.7 for a metal's p."}, "notes": ["Our DFT code projects the states on free atoms' orbitals, made orthogonal by Löwdin's method, and our own script averages over energy, so counts and shares are approximate.", "A shell's centre is the mean energy of the middle 80% of its filled states, over all its element's atoms, and its marks are the means around their 10% and 90% points. Its count includes its share of the bonds, so a formally empty shell has one too.", "Energies are from the Fermi level, and states are counted down to −12 eV, or −17 for Ba 5p and Al 3p. A shell may have gaps between its marks, so its centre is a mean and needn't be a level. Weight in a distant band can pull a mark far out, and the centre too.", "Densities of states are of both spins, and are converged to about 5%, except beside narrow peaks and in dips. Those at the Fermi level are averaged over about 0.1 eV, so beside a steep edge they take in its tail.", "The rest of the states lies in shells that aren't named, such as most elements' outer s, or in no orbital, as between the atoms. Most metals' empty p shells aren't projected on, so their neighbours' counts and shares take in part of that weight.", "The empty d shell of Ba is projected on for the shares, and not for the counts.", "The d shell of Ba is wide enough to take in part of the neighbours' states, so its weight at the Fermi level can be too high.", "These states are calculated without spin–orbit coupling, which would split Ba 5p.", "The remaining notes are on the crystal's structure and ground state.", "r²SCAN puts the magnetic metals Cr, Fe and Co too low in energy beside many of their compounds, so one that has been made can seem unstable, most of all where that element is among its competing phases.", "r²SCAN can give a metal moments that are too large, or that the real one lacks, and can choose the wrong order."], "values": {"filled_shells": {"Ba 5p": {"electrons_per_atom": 5.9, "centre_eV": -13.66, "lower_mark_eV": -13.9, "upper_mark_eV": -12.9}, "Fe 3d": {"electrons_per_atom": 7.0, "centre_eV": -2.19, "lower_mark_eV": -3.7, "upper_mark_eV": -0.6}, "Al 3p": {"electrons_per_atom": 2.3, "centre_eV": -3.09, "lower_mark_eV": -7.7, "upper_mark_eV": -0.7}}, "states_at_the_fermi_level_per_eV_per_atom": 0.56, "mean_states_per_eV_per_atom_in_ranges_from_the_fermi_level": {"−1.5 to 0 eV": 0.63, "−0.3 to 0 eV": 0.56, "0 to 0.3 eV": 0.49, "0 to 1.5 eV": 0.42}, "shares_at_the_fermi_level_percent": {"Fe 3d": 38, "Al 3p": 37, "Ba 5d": 13, "the rest": 11}, "states_at_the_fermi_level_per_eV_per_atom_of_its_element": {"Ba 5d": 0.43, "Fe 3d": 1.29, "Al 3p": 0.31}}, "structure": {"cell": {"a": 7.934, "b": 4.026, "c": 7.947}, "sites": [["Ba", "2e", 0.25, 0, 0.4032], ["Fe", "2e", 0.25, 0, 0.8413], ["Al", "2a", 0, 0, 0], ["Al", "2f", 0.25, 0.5, 0.0531], ["Al", "4j", 0.0742, 0.5, 0.7584]], "relaxed_in": "r²SCAN", "starting_structure": "a calculated one from the Alexandria database"}, "ground_state": {"method": "r²SCAN", "program": "our DFT code", "energy_above_hull_meV_per_atom": 59, "magnetic_order": "antiferromagnetic"}, "notes_on_the_results": {"notes": ["Within 1.5 eV of the Fermi level the density of states, per eV and atom and averaged over about 0.1 eV, is highest (0.91) at −1.00 eV. It stays above half of that from −2.28 to −0.78 eV, which reaches beyond those 1.5 eV. Within 1.5 eV of the Fermi level it is lowest (0.36) at +1.40 eV."]}, "run_times": {"this_property": ["Our DFT code, r²SCAN single point with density of states, 2 runs (24 atoms, 5×5×5 k-mesh, 648-point k-mesh for the density of states, spin-polarised): 43 to 62 s each on 16 vCPUs (AMD EPYC).", "Of these, the runs added for the analysis of the shells (methods run: r²SCAN) used 11 vCPU-minutes.", "Of these, the runs added for the analysis of the Fermi level (methods run: r²SCAN) used 17 vCPU-minutes.", "A calculation may also rest on runs that weren't added for it."]}}